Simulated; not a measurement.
{"formula": "AgCrSnSe2S2", "space_group": "Imm2", "property": "dielectric response", "method": {"name": "r²SCAN finite displacements for the vibrations and the Born charges, by forces and Berry phases, and PBEsol+U (U = 2.8 eV on Cr) perturbation theory for the electronic permittivity, at 0 K, in its magnetic order", "program": "dft", "known_error": "In our tests on magnetic insulators, nearly all with a U, PBEsol's electronic permittivity on its own structures was typically 17% above the measured one (17 crystals, whose mean errors ran from 5 to 40%), and in CrN, where it stood in as it does here, both permittivities were about 35% above those of one measured film."}, "notes": ["The values leave out spin–orbit coupling.", "The remaining notes are on the crystal's structure and ground state.", "r²SCAN can choose the wrong magnetic order, or give one to a crystal that really has none."], "caution": "Some of these results are doubtful; see the notes after them.", "structure": {"cell": {"a": 7.512, "b": 7.753, "c": 10.698}, "sites": [["Ag", "2a", 0, 0, 0], ["Ag", "2b", 0, 0.5, 0.2834], ["Cr", "4c", 0.2411, 0, 0.3981], ["Sn", "4d", 0, 0.2444, 0.6402], ["Se", "4c", 0.2554, 0, 0.1595], ["Se", "4d", 0, 0.2854, 0.8897], ["S", "4c", 0.2367, 0, 0.6271], ["S", "4d", 0, 0.2139, 0.4013]], "relaxed_in": "r²SCAN", "starting_structure": "a calculated one from the Materials Project"}, "values": {"static_permittivity": null, "electronic_permittivity": null, "ionic_permittivity": null, "refractive_index": null, "principal_refractive_indices": null, "birefringence": null, "reflectance_below_the_gap": null, "electronic_polarisability_Å3_per_formula_unit": null, "static_permittivity_tensor": null, "electronic_permittivity_tensor": null, "born_charges_e": null, "infrared_active_frequencies_cm-1": null, "permittivity_that_each_adds": null, "other_optical_frequencies_cm-1": null, "highest_polar_longitudinal_frequency_cm-1": null}, "ground_state": {"method": "r²SCAN", "program": "dft", "energy_above_hull_meV_per_atom": 12, "magnetic_order": "antiferromagnetic"}, "notes_on_the_results": {"notes": ["Those differ slightly, which adds to the error of any difference between the runs, and can by itself fail a check.", "Perturbation theory here doesn't take r²SCAN with spin, so the electronic permittivity is PBEsol+U's, on the same structure. HSE06 gave no electronic permittivity. The response to a field didn't converge with the k-points of our usual mesh, and no finer one was run. So PBEsol stood in for HSE06, with a U of 2.8 eV on Cr. In our tests PBEsol+U's value was 8 to 34% above HSE06's in seven magnets, and 81% in one with a narrow gap, so it doesn't compare well with another crystal's in HSE06.", "The numbers that follow are only as calculated, and are too unsure to count as results. In PBEsol+U the least direct gap is only 0.25 eV, under our limit of 0.3 eV, below which the response to a field may not be converged.", "Electronic permittivity ε∞, with the ions held: 13.27 along a, 11.75 along b and 13.29 along c, with a mean of 12.77. Well below the gap and above the vibrations, the mean gives a refractive index of 3.574, and the birefringence is 0.218.", "Born charges in e, as means over directions, with their range over an element's sites: Ag +0.82 to +1.11, Cr +1.90, Sn +3.96, Se −1.72 to −1.33, S −2.01 to −1.76.", "Static permittivity, with the ions free and the cell held: 16.6 along a, 17.5 along b and 16.9 along c, with a mean of 17.0. Of the 4.23 that the ions add to the mean permittivity, 0.84 comes from the vibration at 167 cm⁻¹ (kinetic energy 42% Sn, 22% Ag and 21% Se), 0.45 from that at 172 cm⁻¹ (48% Se and 35% Sn) and 0.41 from that at 275 cm⁻¹ (58% S and 39% Cr). The lowest vibration that adds 0.1 or more is at 64 cm⁻¹ (89% Ag), and adds 0.11. The polar vibrations' mean frequency, weighted by what each adds and taken over inverse squares, is 134 cm⁻¹.", "Optical vibrations at Γ, without the longitudinal shift, run from 62 to 337 cm⁻¹, and number 39. The lowest optical vibration's kinetic energy is 66% Sn and 27% Se, and the highest one's 97% S. With the field that a long polar wave brings, the highest frequency in any direction is 337 cm⁻¹.", "A comparison in PBEsol, with a U of 2.8 eV on Cr, on the crystal relaxed again, gave no result. In PBEsol+U the least direct gap is only 0.30 eV, under our limit of 0.3 eV, below which the response to a field may not be converged. That relaxation, and any run in PBEsol with phonons or Berry phases, count in this record's times, but not in its values.", "The remaining notes are on the crystal's structure and ground state.", "Without a U, the gap in r²SCAN of a compound with moments on an open d shell can be several times too narrow."]}, "run_times": {"this_property": ["r²SCAN finite-difference Γ-point phonons with their ground state (28 atoms, 72 k-points, spin-polarised): 25 min on 16 vCPUs (AMD EPYC).", "r²SCAN single point with Berry-phase polarisation, 31 runs (28 atoms, 100 k-points, spin-polarised): 38 s to 2.6 min each on 16 vCPUs (AMD EPYC), summing to 51 min.", "HSE06 single point (28 atoms, 18 k-points, spin-polarised): 2.2 min on 16 vCPUs (AMD EPYC).", "HSE06 DFPT permittivity and Born charges with their ground state (28 atoms, 18 k-points, spin-polarised): 3.4 h on 32 vCPUs (Intel Xeon).", "PBEsol+U single point, 6 runs (28 atoms, 3×3×3 k-mesh, spin-polarised): 31 to 67 s each on 4 vCPUs (AMD EPYC), summing to 5.0 min.", "PBEsol+U single point, 3 runs (28 atoms, spin-polarised): from 22 s (72 k-points) to 25 s (64 k-points) on 16 vCPUs (AMD EPYC), summing to 71 s.", "PBEsol+U search for the lowest filling of the orbitals (28 atoms, 4 k-points, spin-polarised, light settings): 19 s on 4 vCPUs (AMD EPYC).", "PBEsol+U single point with band energies, 4 runs (28 atoms, 72 k-points, spin-polarised): from 27 s (bands at 4 k-points) to 1.9 min (bands at 72 k-points) on 16 vCPUs (AMD EPYC), summing to 4.3 min.", "PBEsol+U DFPT permittivity and Born charges with their ground state (28 atoms, 72 k-points, spin-polarised): 46 min on 32 vCPUs (Intel Xeon).", "PBEsol+U DFPT permittivity and Born charges with their ground state (28 atoms, 240 k-points, further k-points of its own for the field's response, spin-polarised): 23 min on 16 vCPUs (AMD EPYC).", "PBEsol+U relaxation (28 atoms, 36 k-points, spin-polarised, 6 steps): 40 s on 16 vCPUs (AMD EPYC).", "Together these used 162 vCPU-hours."]}}